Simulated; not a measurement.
{"formula": "Ir4Ag2B3", "space_group": "Amm2", "property": "relaxed structure and formation energy", "method": {"name": "r²SCAN", "program": "our DFT code", "known_error": "On alloys and other crystals with few anions or none in our tests, it missed measured formation enthalpies by 0.05 eV per atom and volumes by 1.5% on average. Its competing phases and elements may have used one too. Put on one zero, their energies agreed within 0.13 meV per atom in nine of ten, but about one magnetic run in fifty ended in another state."}, "notes": ["A learned potential took the relaxation's first steps, and DFT finished it. No distortion of lower symmetry was looked for, except any that an order of spins or orbitals brings, so the crystal may be unstable against one.", "The values with spin–orbit coupling rest on a further run, with no atom moved. All the others leave it out. In our tests on six compounds, our DFT code and VASP differed by 0.01 eV per atom on average in the coupling's effect on the formation energy.", "The hull is built from a list of measured and predicted phases of these elements, in the same method. Most of those were relaxed by a learned potential and then loosely by DFT, which in a few left the potential's cell as it was.", "In our tests the cohesive energies of 22 transition metals missed by 0.4 eV per atom on average, and a compound carries its elements' errors in proportion.", "The states at the Fermi level are averaged over about 0.1 eV.", "A label such as Ir1 counts that element's sites, in the structure's order.", "The formation energy is relative to fcc Ir, fcc Ag and α-rhombohedral B.", "Our list of phases has no other structure of this formula, so none was compared."], "structure": {"cell": {"a": 2.811, "b": 2.836, "c": 28.235}, "sites": [["Ir", "2a", 0, 0, 0], ["Ir", "2a", 0, 0, 0.4109], ["Ir", "2b", 0.5, 0, 0.0908], ["Ir", "2b", 0.5, 0, 0.682], ["Ag", "2a", 0, 0, 0.2593], ["Ag", "2b", 0.5, 0, 0.8342], ["B", "2a", 0, 0, 0.1531], ["B", "2a", 0, 0, 0.5554], ["B", "2b", 0.5, 0, 0.9419]], "relaxed_in": "r²SCAN", "before_relaxation": {"source": "a calculated one, made by putting other elements into a structure from the Materials Project or the Crystallography Open Database and relaxing it with the learned potential PET-OMat", "space_group": "Amm2", "cell": {"a": 2.829, "b": 2.861, "c": 28.311}, "sites": [["Ir", "2a", 0, 0, 0], ["Ir", "2a", 0, 0, 0.4107], ["Ir", "2b", 0.5, 0, 0.0913], ["Ir", "2b", 0.5, 0, 0.6827], ["Ag", "2a", 0, 0, 0.2594], ["Ag", "2b", 0.5, 0, 0.8347], ["B", "2a", 0, 0, 0.1533], ["B", "2a", 0, 0, 0.555], ["B", "2b", 0.5, 0, 0.9423]]}}, "values": {"formation_energy_eV_per_atom": -0.181, "energy_above_hull_meV_per_atom": 21, "cohesive_energy_eV_per_atom": 6.05, "band_gap_eV": 0.0, "states_at_fermi_level_per_eV_per_atom": 0.3, "unenhanced_sommerfeld_coefficient_mJ_per_K2_per_mol_of_atoms": 0.71, "density_g_per_cm3": 15.0, "volume_Å3_per_atom": 12.51, "magnetic_order": "none", "formation_energy_with_spin_orbit_eV_per_atom": -0.164, "band_gap_with_spin_orbit_eV": 0.0, "states_at_fermi_level_with_spin_orbit_per_eV_per_atom": 0.31, "dimensions_of_bonding": 3, "is_polar": true, "nearest_neighbours_Å": {"Ir–B": 2.11, "Ag–Ag": 2.81}, "neighbours": {"Ir1": "4 B (2 at 2.11 and 2 at 2.16 Å) and 8 Ir at 2.81 to 2.92 Å", "Ir2 and Ir4": "4 B at 2.16 to 2.18 Å, 6 Ir at 2.81 to 2.94 Å and 4 Ag at 2.95 to 2.96 Å", "Ir3": "6 B (4 at 2.23 and 2 at 2.25 Å) and 8 Ir at 2.81 to 2.94 Å [IrB₆ trigonal prism]", "Ag1 and Ag2": "8 Ag at 2.81 to 2.91 Å, 4 Ir at 2.95 to 2.96 Å and 1 B at 3.00 to 3.04 Å", "B1 and B3": "6 Ir at 2.16 to 2.25 Å and 1 Ag at 3.00 to 3.04 Å", "B2": "6 Ir (2 at 2.11 and 4 at 2.23 Å) [BIr₆ trigonal prism]"}, "lowest_mixture_of_other_formulas": [{"formula": "Ir4B3", "space_group": "Fmm2", "share_of_atoms": 0.778, "formation_energy_eV_per_atom": -0.26, "structure_is_from": "our own calculations"}, {"formula": "Ag", "share_of_atoms": 0.222}], "energy_above_that_mixture_meV_per_atom": 21}, "notes_on_the_results": {"notes": ["The relaxed crystal is itself among the listed phases, one built by analogy with a form of Ir₄Cu₂B₃.", "No lower state came from starting with parallel spins."]}, "run_times": {"relaxation_and_ground_state": ["Our DFT code, r²SCAN single point, 5 runs (9 atoms): from 15 s (72 k-points, spin-polarised) to 45 s (784 k-points) on 4 vCPUs (AMD EPYC), summing to 2.1 min.", "Our DFT code, r²SCAN relaxation, 2 runs (9 atoms): 12 s (320 k-points, 5 steps) and 21 s (784 k-points, 4 steps) on 16 vCPUs (AMD EPYC).", "Our DFT code, r²SCAN single point with band energies (9 atoms, 396 k-points, bands at 356 k-points): 19 s on 16 vCPUs (AMD EPYC).", "Our DFT code, r²SCAN single point with density of states (9 atoms, 180 k-points, 1,440-point k-mesh for the density of states): 14 s on 16 vCPUs (AMD EPYC).", "Our DFT code, r²SCAN+SOC single point with density of states (9 atoms, 180 k-points, 1,440-point k-mesh for the density of states): 36 s on 16 vCPUs (AMD EPYC).", "Together these used 35 vCPU-minutes."]}}